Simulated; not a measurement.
{"formula": "La2Ni4AuSi3", "space_group": "P-4m2", "property": "optical response and colour of a metal", "method": {"name": "r²SCAN", "program": "dft", "known_error": "In our tests on 21 metals, its reflectance near 633 nm missed the measured one by 4 percentage points in the median, but by 19 to 28 in copper, TiN and AuAl₂, and in an earlier test by 38 in VN."}, "notes": ["The spectrum is that of independent particles, without local fields or spin–orbit coupling. The free electrons' damping isn't calculated, but taken as 0.1 eV. The transitions between bands are smeared by 0.1 eV, and their lifetimes, which would smooth peaks and dips, are left out.", "A reflectance is a flat surface's at normal incidence, and the colour is that of its mirror reflection in daylight. They and ε are means over polarisations. The film is free-standing and has that mean ε, and the sunlight is AM1.5G. The sphere is far smaller than the wavelength, and a value for a range is a mean over photon energy.", "r²SCAN misplaces the f levels of La, so the transitions from or to them are unreliable.", "The lowest plasmon is taken as the first energy at which ε₁ rises through zero with an ε₂ under 2, or under 5 if that zero is sharp. The strongest peak of energy loss can lie far higher. Over 8 eV ε₁ often grazes zero, so the plasmon can be many eV wide, and another zero could have counted. Its energy hasn't been tested against measurement."], "structure": {"cell": {"a": 4.151, "c": 9.713}, "sites": [["La", "2g", 0, 0.5, 0.2469], ["Ni", "1a", 0, 0, 0], ["Ni", "1b", 0.5, 0.5, 0], ["Ni", "2g", 0, 0.5, 0.645], ["Au", "1c", 0.5, 0.5, 0.5], ["Si", "1d", 0, 0, 0.5], ["Si", "2g", 0, 0.5, 0.8845]], "relaxed_in": "r²SCAN", "starting_structure": "a guess, made by putting other elements into a known structure and scaling its cell"}, "values": {"unscreened_plasma_energy_of_free_electrons_eV": 4.09, "least_unscreened_plasma_energy_over_polarisations_eV": 2.67, "polarisation_of_plasmon_and_onset": "across c", "lowest_plasmon_eV": 14.43, "interband_onset_eV": null, "reflectance_percent": {"450 nm": 44, "550 nm": 54, "633 nm": 56, "650 nm": 55}, "permittivity_at_633_nm": {"ε1": -2.7, "ε2": 19}, "interband_ε2": {"0.5 eV": 70, "0.75 eV": 37, "1 eV": 28, "1.25 eV": 17, "1.5 eV": 16, "2 eV": 19, "3 eV": 9.7, "5 eV": 8.3}, "plasmonic_quality_−ε1/ε2_at_633_nm": 0.14, "colour_CIELAB": {"L*": 78, "a*": 0, "b*": 9, "C*": 9}, "sunlight_absorbed_by_an_opaque_piece_percent": 42, "daylight_through_a_10_nm_film_percent": 29, "width_of_hyperbolic_range_eV": 0.0, "absorption_of_a_small_sphere_in_water_um2_per_um3": {"400 to 700 nm": 21, "700 to 1350 nm": 7.0}, "mean_interband_ε2_from_800_to_2500_nm": 30}, "ground_state": {"method": "r²SCAN", "program": "dft", "energy_above_hull_meV_per_atom": 114, "magnetic_order": "none"}, "notes_on_the_results": {"notes": ["The free electrons' plasma energy is 4.09 eV (4.6 across c and 2.7 along c). The plasmon is given for light polarised across c, where the crystal conducts best. That polarisation's ε₁ first rises through zero at 1.56 eV, but with an ε₂ of 17 that is too damped to count as a plasmon. The lowest zero that is sharp, or has little loss, is the plasmon at 14.43 eV.", "Up to 8 eV, the mean ε₂ of the transitions between bands has a local peak of 9.5 at 4.6 eV. For light polarised across c, the ε₂ of the transitions between bands is already over 1 at 0.3 eV, the lowest energy that is looked at, so no onset is given. A clear window, in which it stays under 1 just above the plasmon, is looked for only where the plasmon lies under 5 eV.", "The absorption of a small sphere of it in water has no strong, clear peak between 0.5 and 5 eV, but rises to 57 μm² per μm³ by 5 eV. The sphere's plasmon needs ε₁ near −3.5 and a small ε₂.", "From 2.66 eV to 3.65 eV, ε₁ is negative for one polarisation and positive for another, and that is the widest of several such stretches. But to count as hyperbolic it has to be larger in size than ε₂ in both, and no such range is 0.05 eV wide. Within that stretch it comes nearest at 2.80 eV, where ε is −1.3 + 11i across c and 1.2 + 9.7i along c."]}, "run_times": {"this_property": ["r²SCAN single point with independent-particle optics (10 atoms, 384 k-points, 192-point k-mesh for the optics, 161 bands, k·p interpolation between the k-points): 1.9 min on 4 vCPUs (AMD EPYC)."]}}